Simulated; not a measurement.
{"formula": "Li3PaS4", "space_group": "P2/c", "property": "refractive index and optical absorption", "method": {"name": "r²SCAN by independent particles, moved to HSE06's gap, without excitons, local fields, phonons or spin–orbit coupling", "program": "dft", "known_error": "In our tests on 54 crystals with direct gaps over 1.2 eV, it missed the refractive index measured below the gap by 3% on average, while Abbe numbers were about a quarter too high, and absorption near the edge was often only half the measured."}, "notes": ["If p, d or f levels of Pa form a band edge, spin–orbit coupling mixes them, which can brighten a weak or forbidden transition, though not one that parity forbids, and can shrink the spread between polarisations. r²SCAN misplaces the f levels of Pa, so the transitions from or to them are unreliable.", "The onsets share the error of HSE06's gap. In our three tests on gaps that end in an empty f level, HSE06 without spin–orbit coupling lay 0 to 1.1 eV above the measured optical gap.", "Coordinates of k are in the reciprocal axes of the conventional cell.", "The remaining notes are on the crystal's structure and ground state.", "Few compounds of Pa have been made, so a missing competing phase is likelier than usual.", "The gap in r²SCAN is typically 20 to 30% too narrow, by our tests.", "With spin–orbit coupling a gap in r²SCAN is usually too narrow, so it needn't be nearer the real one than the gap without."], "caution": "Some of these results are doubtful; see the notes after them.", "structure": {"cell": {"a": 6.499, "b": 7.621, "c": 6.678, "beta": 110.1}, "sites": [["Li", "2e", 0, 0.0993, 0.25], ["Li", "2e", 0, 0.645, 0.25], ["Li", "2f", 0.5, 0.8833, 0.25], ["Pa", "2f", 0.5, 0.3531, 0.25], ["S", "4g", 0.2465, 0.1246, 0.0083], ["S", "4g", 0.2599, 0.387, 0.5002]], "relaxed_in": "r²SCAN", "starting_structure": "a calculated one from the Alexandria database"}, "values": {"refractive_index_at_long_wavelengths": 2.41, "electronic_permittivity": 5.83, "refractive_index_at_589_nm": 2.61, "refractive_index_at_589_nm_by_polarisation": {"along a": 2.53, "along b": 2.63, "perpendicular to the ab plane": 2.66}, "birefringence_at_long_wavelengths": 0.104, "birefringence_at_589_nm": 0.135, "abbe_number": 7.7, "onset_of_direct_absorption_at_1_per_μm_eV": 2.83, "onset_above_band_gap_eV": 0.05, "onset_of_direct_absorption_at_10_per_μm_eV": 3.0, "direct_absorption_at_589_nm_per_μm": 0, "efficiency_of_an_ideal_solar_cell_0.5_μm_thick_by_direct_absorption_percent": 6.4}, "ground_state": {"method": "r²SCAN", "program": "dft", "energy_above_hull_meV_per_atom": 0, "magnetic_order": "none"}, "notes_on_the_results": {"notes": ["Every transition is moved up by 0.79 eV, which makes the least direct gap 2.83 eV, as in HSE06. The band gap in HSE06 is 2.77 eV, and without phonons nothing is absorbed between the two.", "The transition across r²SCAN's least direct gap, at a point near k = (0.01, 0.11, −0.02), is weak: its Kane energy 2|p|²/m is 0.06 eV, as a mean over polarisations. The first transition at that point whose mean Kane energy is 1 eV or more lies 2.50 eV higher.", "Some polarisation reaches 1 per μm at 2.83 eV, and at 2.92 eV all of them do, a spread of 0.09 eV. The first polarisation lies at 54° from c and the last at 18° from c, 72° apart.", "Up to 10 eV, the mean ε₂, smoothed by 0.1 eV, has peaks of 5.8 at 3.7 eV, 6.4 at 6.0 eV and 7.9 at 8.5 eV.", "Sunlight (AM1.5G) offers 3.3 mA/cm² above the band gap of 2.77 eV, of which a film 500 nm thick on a mirror, with no reflection at its front, absorbs 2.8 by direct transitions. With only the radiative loss of a perfect absorber with that gap, a film's efficiency would be 6.4%.", "Spin–orbit coupling, which is left out, narrows the least direct gap by 0.10 eV, and may move the onsets by as much. The Abbe number would be lower, with the edge so near to blue light."]}, "run_times": {"this_property": ["HSE06 single point with band energies (16 atoms, 36 k-points, bands at 13 k-points): 3.0 min on 16 vCPUs (AMD EPYC).", "r²SCAN single point with independent-particle optics (16 atoms, 60 k-points, 131 bands, k·p interpolation between the k-points): 51 s on 4 vCPUs (AMD EPYC).", "r²SCAN single point with independent-particle optics (16 atoms, 60 k-points, 1 k-point for the optics, 50 empty bands): 17 s on 4 vCPUs (AMD EPYC).", "Together these used 53 vCPU-minutes."]}}